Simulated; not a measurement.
{"formula": "Na2Cu2MnTe4", "space_group": "C2/m", "property": "orbital make-up of the electronic states", "method": {"name": "r²SCAN, with Löwdin's projections of the states", "program": "our DFT code", "known_error": "In our tests on 61 crystals, our DFT code and VASP agreed within 0.05 eV on a centre and 1 point on a share nine times in ten, but another choice of orbitals often changes a share by 10 to 60% of itself, and typically moves a centre by 0.1 eV, or by 0.3 for an early metal's d and 0.7 for a metal's p."}, "notes": ["Our DFT code projects the states on free atoms' orbitals, made orthogonal by Löwdin's method, and our own script averages over energy, so counts and shares are approximate.", "A shell's centre is the mean energy of the middle 80% of its filled states, over all its element's atoms, and its marks are the means around their 10% and 90% points. Its count includes its share of the bonds, so a formally empty shell has one too.", "Energies are from the Fermi level, and states are counted down to −12 eV, or −17 for Te 5s and Te 5p. A shell may have gaps between its marks, so its centre is a mean and needn't be a level. Weight in a distant band can pull a mark far out, and the centre too.", "Densities of states are of both spins, and are converged to about 5%, except beside narrow peaks and in dips. Those at the Fermi level are averaged over about 0.1 eV, so beside a steep edge they take in its tail.", "The rest of the states lies in shells that aren't named, such as most elements' outer s, or in no orbital, as between the atoms. Most metals' empty p shells aren't projected on, so their neighbours' counts and shares take in part of that weight.", "These states are calculated without spin–orbit coupling, which would split Te 5p.", "The remaining notes are on the crystal's structure and ground state.", "r²SCAN can give a metal moments that are too large, or that the real one lacks, and can choose the wrong order."], "structure": {"cell": {"a": 15.693, "b": 4.036, "c": 7.701, "beta": 113.24}, "sites": [["Na", "4i", 0.1305, 0, 0.5653], ["Cu", "4i", 0.3062, 0, 0.014], ["Mn", "2a", 0, 0, 0], ["Te", "4i", 0.2022, 0, 0.206], ["Te", "4i", 0.4838, 0, 0.2371]], "relaxed_in": "r²SCAN", "starting_structure": "a calculated one from the Alexandria database"}, "values": {"filled_shells": {"Cu 3d": {"electrons_per_atom": 9.8, "centre_eV": -2.57, "lower_mark_eV": -3.7, "upper_mark_eV": -1.2}, "Mn 3d": {"electrons_per_atom": 5.4, "centre_eV": -3.38, "lower_mark_eV": -4.3, "upper_mark_eV": -1.6}, "Te 5s": {"electrons_per_atom": 1.8, "centre_eV": -11.16, "lower_mark_eV": -11.8, "upper_mark_eV": -8.2}, "Te 5p": {"electrons_per_atom": 4.8, "centre_eV": -2.65, "lower_mark_eV": -4.7, "upper_mark_eV": -0.6}}, "states_at_the_fermi_level_per_eV_per_atom": 0.44, "mean_states_per_eV_per_atom_in_ranges_from_the_fermi_level": {"−1.5 to 0 eV": 0.71, "−0.3 to 0 eV": 0.49, "0 to 0.3 eV": 0.39, "0 to 1.5 eV": 0.15}, "shares_at_the_fermi_level_percent": {"Te 5p": 73, "Cu 3d": 15, "Mn 3d": 6, "Te 5s": 1, "the rest": 4}, "states_at_the_fermi_level_per_eV_per_atom_of_its_element": {"Cu 3d": 0.3, "Mn 3d": 0.25, "Te 5s": 0.008, "Te 5p": 0.73}}, "ground_state": {"method": "r²SCAN", "program": "our DFT code", "energy_above_hull_meV_per_atom": 33, "magnetic_order": "ferromagnetic"}, "notes_on_the_results": {"notes": ["Within 1.5 eV of the Fermi level the density of states, per eV and atom and averaged over about 0.1 eV, is highest (0.93) at −0.90 eV. Unaveraged, it is under 0.002, as in a gap or a very light band, from about +1.13 to +1.38 eV."]}, "run_times": {"this_property": ["Our DFT code, r²SCAN single point with density of states (9 atoms, 405 k-points, 2,890-point k-mesh for the density of states, spin-polarised): 1.7 min on 16 vCPUs (AMD EPYC)."]}}